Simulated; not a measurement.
{"formula": "K2CeAlSi4O12", "space_group": "C2/c", "property": "electric field gradients and quadrupole couplings", "method": {"name": "r²SCAN+U (U = 1 eV on Ce)", "program": "dft", "known_error": "In our tests on 74 crystals, none a known magnet or with a U, 83 quadrupole couplings lay typically 10% from the measured ones, but small ones can be far off, and in four salts with nearly degenerate d orbitals Fe's Mössbauer splittings were mostly 1.6 to 3 times too large."}, "notes": ["The gradients are for atoms at rest. Vzz is the tensor's principal value of largest size. A coupling is the size of eQVzz/h, for the isotope's tabulated quadrupole moment Q (Stone, IAEA, INDC(NDS)-0833, 2021). A site's number counts its element's sites in the structure's order.", "Spin–orbit coupling is left out, which can move the gradients at and beside Ce. In our tests it moved some heavy elements' by next to nothing, and Bi's in Bi₂Se₃ by over half.", "The gradients are those of the magnetic state, whose order, uneven filling of the orbitals or slight distortion can give a site a gradient or an asymmetry that the structure's symmetry forbids. Where it makes a site's atoms differ, the largest is given. An NQR line leaves out the hyperfine field of that order, which would split it.", "The remaining notes are on the crystal's structure and ground state.", "In our tests on UO₂, CeO₂ and CeF₃, the gap in r²SCAN+U was about 1 to 3 eV too narrow (against the measured gaps in Chen and Kaltsoyannis, J. Phys. Chem. C 126, 11426, 2022; Lukens et al., Chemical Science, 2023; and Itoh et al., Journal of Luminescence, 2009).", "r²SCAN+U can choose the wrong magnetic order, or give one to a crystal that really has none."], "caution": "Some of these results are doubtful; see the notes after them.", "values": {"sites": {"K1": {"Vzz_1e21_V_per_m2": -1.74, "asymmetry": 0.6, "isotope": "39K", "quadrupole_coupling_size_MHz": 2.54, "highest_NQR_line_MHz": 1.34}, "K2": {"Vzz_1e21_V_per_m2": 1.03, "asymmetry": 0.62, "isotope": "39K", "quadrupole_coupling_size_MHz": 1.5, "highest_NQR_line_MHz": 0.796}, "Ce": {"Vzz_1e21_V_per_m2": null}, "Al": {"Vzz_1e21_V_per_m2": -0.83, "asymmetry": 0.98, "isotope": "27Al", "quadrupole_coupling_size_MHz": 2.96, "highest_NQR_line_MHz": 0.785}, "Si1": {"Vzz_1e21_V_per_m2": 1.48, "asymmetry": 0.9}, "Si2": {"Vzz_1e21_V_per_m2": -2.27, "asymmetry": 0.62}, "Si3": {"Vzz_1e21_V_per_m2": -0.98, "asymmetry": 0.41}, "Si4": {"Vzz_1e21_V_per_m2": -3.73, "asymmetry": 0.67}, "O1": {"Vzz_1e21_V_per_m2": 5.46, "asymmetry": 0.44, "isotope": "17O", "quadrupole_coupling_size_MHz": 3.38, "highest_NQR_line_MHz": 0.979}, "O2": {"Vzz_1e21_V_per_m2": 5.68, "asymmetry": 0.31, "isotope": "17O", "quadrupole_coupling_size_MHz": 3.52, "highest_NQR_line_MHz": 1.04}, "O3": {"Vzz_1e21_V_per_m2": 5.8, "asymmetry": 0.28, "isotope": "17O", "quadrupole_coupling_size_MHz": 3.59, "highest_NQR_line_MHz": 1.06}, "O4": {"Vzz_1e21_V_per_m2": 8.21, "asymmetry": 0.27, "isotope": "17O", "quadrupole_coupling_size_MHz": 5.08, "highest_NQR_line_MHz": 1.5}, "O5": {"Vzz_1e21_V_per_m2": 7.72, "asymmetry": 0.32, "isotope": "17O", "quadrupole_coupling_size_MHz": 4.78, "highest_NQR_line_MHz": 1.41}, "O6": {"Vzz_1e21_V_per_m2": 7.7, "asymmetry": 0.48, "isotope": "17O", "quadrupole_coupling_size_MHz": 4.77, "highest_NQR_line_MHz": 1.37}, "O7": {"Vzz_1e21_V_per_m2": 5.27, "asymmetry": 0.55, "isotope": "17O", "quadrupole_coupling_size_MHz": 3.26, "highest_NQR_line_MHz": 0.931}, "O8": {"Vzz_1e21_V_per_m2": 8.1, "asymmetry": 0.35, "isotope": "17O", "quadrupole_coupling_size_MHz": 5.01, "highest_NQR_line_MHz": 1.47}, "O9": {"Vzz_1e21_V_per_m2": 4.2, "asymmetry": 0.03, "isotope": "17O", "quadrupole_coupling_size_MHz": 2.6, "highest_NQR_line_MHz": 0.78}, "O10": {"Vzz_1e21_V_per_m2": 4.31, "asymmetry": 0.32, "isotope": "17O", "quadrupole_coupling_size_MHz": 2.67, "highest_NQR_line_MHz": 0.784}, "O11": {"Vzz_1e21_V_per_m2": 4.14, "asymmetry": 0.1, "isotope": "17O", "quadrupole_coupling_size_MHz": 2.56, "highest_NQR_line_MHz": 0.767}, "O12": {"Vzz_1e21_V_per_m2": 3.84, "asymmetry": 0.14, "isotope": "17O", "quadrupole_coupling_size_MHz": 2.38, "highest_NQR_line_MHz": 0.71}}}, "structure": {"cell": {"a": 26.852, "b": 7.381, "c": 14.95, "beta": 123.52}, "sites": [["K", "8f", 0.039, 0.2352, 0.4674], ["K", "8f", 0.1929, 0.0056, 0.9736], ["Ce", "8f", 0.2305, 0.2094, 0.7509], ["Al", "8f", 0.0714, 0.1848, 0.7294], ["Si", "8f", 0.0606, 0.2637, 0.9219], ["Si", "8f", 0.1174, 0.149, 0.1597], ["Si", "8f", 0.1577, 0.4818, 0.2915], ["Si", "8f", 0.162, 0.4655, 0.5025], ["O", "8f", 0.0091, 0.2997, 0.6272], ["O", "8f", 0.0719, 0.1452, 0.8444], ["O", "8f", 0.0749, 0.0198, 0.1763], ["O", "8f", 0.0887, 0.1426, 0.0307], ["O", "8f", 0.0926, 0.4611, 0.948], ["O", "8f", 0.1096, 0.3565, 0.1897], ["O", "8f", 0.1362, 0.3079, 0.7676], ["O", "8f", 0.1654, 0.4, 0.3997], ["O", "8f", 0.168, 0.2862, 0.5685], ["O", "8f", 0.1864, 0.0904, 0.2264], ["O", "8f", 0.2094, 0.3752, 0.0665], ["O", "8f", 0.2216, 0.4847, 0.3056]], "relaxed_in": "r²SCAN+U (U = 1 eV on Ce)", "starting_structure": "a calculated one from the Materials Project"}, "ground_state": {"method": "r²SCAN+U", "program": "dft", "energy_above_hull_meV_per_atom": 0, "magnetic_order": "ferromagnetic", "kind_of_order_is_decided_in_this_method": false}, "notes_on_the_results": {"notes": ["In 10²¹ V/m², Vzz comes out as +14.4 (asymmetry 0.21) at Ce. That isn't given as a value, since the f shell may be partly filled, and this calculation can't be relied on for which of its orbitals are filled.", "By Löwdin's projections, Al's p orbital along the axis of Vzz holds 0.42 electrons, and the two across it 0.38 each on average. These counts move charge from anions to cations, so they compare only between sites with like neighbours, and to about 0.03 electron. In our tests an imbalance of under 0.2 electron followed the gradient poorly.", "Where the asymmetry is near 1, Vzz's sign and axis say little.", "The remaining notes are on the crystal's structure and ground state.", "The magnetic order is undecided, since the lowest states are too close to rank with confidence.", "The electrons with a U may settle in several states, and this is the lowest that a search found in this cell."]}, "run_times": {"this_property": ["r²SCAN+U single point with electric field gradients (80 atoms, 40 k-points, spin-polarised): 4.3 min on 16 vCPUs (AMD EPYC).", "r²SCAN+U single point (80 atoms, 40 k-points, spin-polarised): 5.3 min on 16 vCPUs (AMD EPYC).", "Together these used 2.6 vCPU-hours."]}}